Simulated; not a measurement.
{"material": "amorphous Hf₉₁Si₉ oxide", "nominal_atomic_percent": {"Hf": 30.33, "O": 66.67, "Si": 3.0}, "how_its_cells_were_made": "The learned potential PET-MAD-S 1.6 cooled 6 melts of about 99 atoms (starting temperature 4100 to 4500 K) at 90 to 98 K/ps, with its pressure corrected to DFT's, to 45% of their starting temperature, and then to 300 K in a few ps. VASP, in r²SCAN+rVV10 without spin, then relaxed each glass's atoms and volume at 0 K. Springs kept the hot anions from pairing. So fast a quench leaves more disorder than a real glass has, and the composition may really crystallise or unmix.", "cell": "Number 3 of 6. One cell's values scatter about the glass's.", "atoms_in_the_cell": {"Hf": 30, "O": 66, "Si": 3}, "structure": {"method": "A learned potential's quench, last relaxed in r²SCAN+rVV10 by our DFT code.", "cubic_cell_side_angstrom": 10.707, "positions_angstrom": {"Hf": [[3.38, 8.08, 10.7], [1.24, 5.72, 9.44], [7.83, 1.62, 1.5], [0.69, 10.47, 9.53], [10.53, 8.26, 7.13], [8.5, 2.83, 4.73], [0.08, 0.81, 5.74], [6.53, 9.99, 9.53], [10.0, 4.58, 6.98], [0.53, 6.02, 1.76], [3.15, 2.67, 10.31], [3.19, 1.21, 4.75], [10.09, 2.82, 9.88], [2.3, 3.42, 7.05], [8.57, 6.5, 4.15], [3.04, 9.06, 7.41], [4.89, 10.57, 1.61], [2.53, 9.12, 3.6], [0.43, 1.13, 2.33], [1.46, 6.5, 4.84], [3.21, 3.82, 3.01], [5.26, 6.88, 3.41], [8.62, 7.44, 9.58], [6.9, 3.94, 9.05], [7.32, 9.92, 3.74], [6.62, 7.42, 6.95], [9.54, 8.96, 1.53], [7.82, 4.88, 1.44], [4.29, 5.83, 8.32], [5.11, 3.58, 5.31]], "O": [[0.27, 4.62, 0.2], [9.49, 5.45, 2.65], [10.24, 7.03, 5.35], [3.34, 7.41, 4.28], [8.82, 0.03, 2.39], [2.04, 2.19, 2.69], [7.64, 10.66, 7.96], [0.37, 10.16, 0.97], [0.6, 3.64, 8.32], [9.95, 1.04, 9.09], [7.96, 3.15, 0.01], [1.79, 6.79, 0.38], [9.87, 2.54, 6.31], [1.14, 10.62, 4.09], [6.98, 9.25, 5.77], [10.3, 8.75, 9.14], [9.01, 4.75, 5.2], [3.46, 2.05, 8.39], [1.04, 10.04, 7.46], [4.88, 10.5, 8.17], [6.61, 0.66, 0.25], [7.89, 0.77, 5.22], [3.75, 0.02, 3.28], [6.94, 3.32, 5.79], [4.67, 1.62, 6.18], [2.83, 3.32, 5.05], [4.61, 7.65, 7.22], [9.53, 9.89, 6.24], [5.89, 4.47, 1.4], [6.34, 5.57, 7.84], [4.32, 6.46, 1.74], [1.64, 5.14, 3.26], [6.1, 2.23, 8.35], [5.0, 4.21, 9.84], [8.7, 8.42, 3.36], [1.71, 7.84, 6.36], [8.58, 7.54, 7.41], [3.31, 4.27, 0.96], [7.86, 3.19, 2.81], [4.67, 6.51, 10.19], [1.36, 1.81, 10.34], [1.21, 4.99, 6.23], [6.74, 6.66, 5.08], [2.63, 7.12, 8.69], [4.59, 2.45, 3.69], [4.64, 5.03, 4.01], [8.18, 9.1, 0.08], [1.77, 1.57, 6.32], [6.41, 0.71, 2.77], [8.82, 3.9, 8.44], [0.91, 7.7, 3.08], [5.78, 8.87, 3.05], [10.17, 1.75, 3.97], [9.84, 7.18, 0.67], [5.08, 9.24, 0.07], [4.04, 1.36, 0.65], [3.08, 9.09, 1.68], [4.11, 4.42, 6.87], [6.77, 8.09, 8.94], [7.12, 6.35, 2.63], [2.74, 4.53, 8.94], [7.78, 5.71, 10.28], [10.44, 6.28, 8.26], [9.87, 2.08, 1.14], [3.24, 9.97, 5.64], [2.59, 9.56, 9.48]], "Si": [[7.95, 10.38, 6.45], [4.85, 1.38, 7.79], [4.7, 5.23, 0.59]]}}, "density": {"method": "The volume that VASP's r²SCAN+rVV10 gave after the learned potential's quench.", "known_error": "It was 4% from the measured density (root mean square) in 45 oxide glasses and dense films.", "g_per_cm3": 8.79}, "thermal_conductivity": {"method": "Calculated by the harmonic theory of Allen and Feldman, in r²SCAN+rVV10 without spin, by our plane-wave PAW DFT code. That relaxed the cell's atoms again at its volume, to 0.003 eV/Å, and found its force constants by perturbation theory, at 500 eV and Γ. They were interpolated to 4×4×4 wavevectors, with the long-ranged forces of the Born charges. A mode's diffusivity sums its couplings to the others by the heat flux, and we gave that sum's delta function a Gaussian's standard deviation of 1.1 meV, which is four spacings of the lower half of the modes. The modes have Bose–Einstein statistics, and the structure is frozen at every temperature. Anharmonicity, the long free paths of sound waves, any electrons' heat and a film's interfaces are left out.", "known_error": "It usually reads low, and it failed its check on films. For about 55 bulk oxide glasses at room temperature, it gave a median 0.8 of the measured value, and 0.65 to 1.1 for eight in ten. About a quarter of those were measured as diffusivities, which we multiplied by our own heat capacities. For 19 oxide and nitride films the median was 0.8 too, but that range was 0.5 to 1.6, and it predicted the changes between one laboratory's films no better than assuming none. In–Zn and In–Ga–Zn oxides read 0.45 to 0.75, and no oxide of Hf or Zr could be checked. Other temperatures are nearly unchecked, and the cold values can be much lower still, as Si₃N₄'s was at 100 K.", "at_300_k_w_per_m_k": 0.804, "along_x_y_and_z_at_300_k_w_per_m_k": [0.767, 0.807, 0.838], "by_temperature_w_per_m_k": {"100 K": 0.401, "150 K": 0.549, "200 K": 0.661, "250 K": 0.744, "300 K": 0.804, "400 K": 0.881, "500 K": 0.924, "600 K": 0.95}}, "dielectric_response": {"method": "Perturbation theory in r²SCAN+rVV10 by our DFT code, on a shifted 2×2×2 mesh, with the ions' part from the harmonic modes at Γ. One soft mode can dominate that part in a cell.", "known_error": "These weren't themselves checked against measurements. In 356 oxide cells both constants were a median 2% above those of a method in VASP, whose static constant erred by about 25% against measured oxides. That one was 1.6 to 1.8 times too high for five of nine films with much La or Zr, and only 0.4 to 0.6 of the four highest measured constants, those of Nb₂O₅, SrTa₂O₆, LaLuO₃ and a bismuth borate.", "electronic_dielectric_constant": 4.19, "static_dielectric_constant": 19.0, "mean_born_charges_e": {"Hf": 5.03, "O": -2.45, "Si": 3.59}}, "run_times": ["r²SCAN+rVV10 relaxation, perturbation theory with a field and Allen–Feldman sums in our DFT code (99 atoms): 833 s on 16 vCPUs (AMD EPYC)."]}